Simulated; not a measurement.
{"formula": "Cs4PbBr6", "space_group": "R-3c", "property": "the electronic and static permittivities, Born charges and optical vibrations at Γ", "method": {"name": "the dielectric response, starting from the crystal as relaxed in revPBE", "program": "our DFT code", "run_in": "revPBE", "as_run": ["Our DFT code calculated the response to a field and the vibrations at Γ by perturbation theory in revPBE, for the relaxed crystal."], "by_quantity": ["birefringence: revPBE, of the electrons alone, at long wavelengths; in size", "refractive index: revPBE, of the electrons alone, at long wavelengths"], "in_general": "Perturbation theory gives the electronic permittivity and, except in most magnets, the Born charges. Where it can't take the ground state's functional, another stands in. Harmonic vibrations give the ions' part. Against measurements, r²SCAN's electronic permittivity was typically 5% off (HSE06's 2%), at worst 31% high or 66% low, and the top frequency 3%. Across 120 crystals, r²SCAN's static permittivity was typically 4% off below 20, and 21% above. Our DFT code gives the electrons' response and force constants. A repeat uses VASP. Our own scripts take slopes where runs give only forces or Berry phases, impose symmetry and sum rules, find the modes, and apply Gonze and Lee's formulas."}, "notes": ["Our DFT code calculated the response to a field and the vibrations at Γ by perturbation theory in revPBE, for the relaxed crystal."], "caution": "Some of these results are doubtful; see the notes after them.", "structure": {"cell": {"a": 14.563, "c": 17.987}, "sites": [["Cs", "6a", 0, 0, 0.25], ["Cs", "18e", 0.3765, 0, 0.25], ["Pb", "6b", 0, 0, 0], ["Br", "36f", 0.0303, 0.1873, 0.3998]], "relaxed_in": "revPBE", "starting_structure": "a measured one from the Crystallography Open Database"}, "values": {"electronic_permittivity": 2.75, "static_permittivity": 12.4, "refractive_index": 1.658, "birefringence": 0.014, "lowest_optical_vibration_at_Γ_in_cm⁻¹": 17, "highest_vibration_at_Γ_without_the_longitudinal_shift_in_cm⁻¹": 109, "highest_vibration_at_Γ_with_the_longitudinal_shift_in_cm⁻¹": 112}, "notes_on_the_results": {"notes": ["Electronic permittivity ε∞, with the ions held: 2.73 in the plane of a and b and 2.78 along c, with a mean of 2.75. Well below the gap and above the vibrations, the mean gives a refractive index of 1.658, and the birefringence is 0.014, with the higher index for a field along c.", "Born charges in e, as means over directions: Cs1 +1.22 (principal values +0.92, +0.92 and +1.81), Cs2 +1.32 (principal values +1.08, +1.25 and +1.62), Pb +2.84, Br −1.34 (principal values −2.02, −1.03 and −0.96).", "Static permittivity, with the ions free and the cell held: 13.0 in the plane of a and b and 11.0 along c, with a mean of 12.4. Of the 9.62 that the ions add to the mean, 3.09 comes from the vibration at 39 cm⁻¹ (kinetic energy 65% Cs and 34% Br), 1.61 from that at 24 cm⁻¹ (80% Cs and 11% Br) and 1.04 from that at 76 cm⁻¹ (57% Pb and 35% Br). The polar vibrations' mean frequency, weighted by what each adds and taken over inverse squares, is 36 cm⁻¹.", "Optical vibrations at Γ, without the longitudinal shift, run from 17 to 109 cm⁻¹, and number 63. The lowest one's kinetic energy is 64% Cs and 36% Br, and the highest one's 100% Br. With the field that a long polar wave brings, the highest frequency in any direction is 112 cm⁻¹, and that vibration's kinetic energy is 58% Br, 29% Pb and 13% Cs.", "The lowest frequency is too near zero to tell whether the crystal would distort, since for such a vibration a real one under 20 cm⁻¹ can't be told from an imaginary one."], "on_the_method": {"caveats": ["The lowest frequency is too near zero to tell whether the crystal would distort, since for such a vibration a real one under 20 cm⁻¹ can't be told from an imaginary one."]}}, "run_times": {"this_calculation": ["Our DFT code, revPBE DFPT Γ-point phonons, permittivity and Born charges with their ground state (22 atoms, 3×3×3 k-mesh, 3×3×3 k-mesh for the density and further k-points of its own for the field's response): 86 s on 16 vCPUs (Intel Xeon)."]}}